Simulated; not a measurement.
{"formula": "NaSr3Gd(PO4)3F", "space_group": "P-3", "property": "orbital make-up of the electronic states", "method": {"name": "r²SCAN, with Löwdin's projections of the states", "program": "our DFT code", "known_error": "In our tests on 61 crystals, our DFT code and VASP agreed within 0.05 eV on a centre and 1 point on a share nine times in ten, but another choice of orbitals often changes a share by 10 to 60% of itself, and typically moves a centre by 0.1 eV, or by 0.3 for an early metal's d and 0.7 for a metal's p."}, "notes": ["Our DFT code projects the states on free atoms' orbitals, made orthogonal by Löwdin's method, and our own script averages over energy, so counts and shares are approximate.", "A shell's centre is the mean energy of the middle 80% of its filled states, over all its element's atoms, and its marks are the means around their 10% and 90% points. Its count includes its share of the bonds, so a formally empty shell has one too.", "What a shell has below the lowest energy that is counted, as in the 2s bands of N, O and F, is left out, so its count can be short.", "r²SCAN puts Gd's filled 4f states about 3 eV too high, and its empty ones too low.", "Energies are from the valence-band top, and states are counted down to −12 eV. A shell may have gaps between its marks, so its centre is a mean and needn't be a level. Weight in a distant band can pull a mark far out, and the centre too.", "The shares of the highest filled and the lowest empty state are means over any states that are degenerate with them. Those within 0.3 eV can differ, since a flatter band nearby can outweigh that state.", "The rest of the states lies in shells that aren't named, such as most elements' outer s, or in no orbital, as between the atoms. Most metals' empty p shells aren't projected on, so their neighbours' counts and shares take in part of that weight.", "The empty d shell of Sr is projected on for the shares, and not for the counts.", "The d shells of Sr and Gd are wide enough to take in part of the neighbours' states, so their weight in the filled states can be too high.", "These states are calculated without spin–orbit coupling, which would split Gd 4f.", "The remaining notes are on the crystal's structure and ground state.", "The gap in r²SCAN is typically 20 to 30% too narrow, by our tests.", "r²SCAN can choose the wrong magnetic order, or give one to a crystal that really has none."], "caution": "The crystal's structure or ground state is in some doubt; see the notes after the results.", "values": {"filled_shells": {"Gd 5d": {"electrons_per_atom": 1.1, "centre_eV": -2.97, "lower_mark_eV": -5.5, "upper_mark_eV": -0.6}, "Gd 4f": {"electrons_per_atom": 7.1, "centre_eV": -2.21, "lower_mark_eV": -2.5, "upper_mark_eV": -1.8}, "P 3p": {"electrons_per_atom": 1.0, "centre_eV": -4.54, "lower_mark_eV": -5.0, "upper_mark_eV": -3.0}, "O 2p": {"electrons_per_atom": 5.1, "centre_eV": -2.21, "lower_mark_eV": -5.2, "upper_mark_eV": -0.3}, "F 2p": {"electrons_per_atom": 5.8, "centre_eV": -2.33, "lower_mark_eV": -2.8, "upper_mark_eV": -1.7}}, "shares_within_0.3_eV_of_the_valence_band_top_percent": {"O 2p": 96, "Sr 4d": 1, "Gd 4f": 1, "the rest": 1}, "shares_within_0.3_eV_of_the_conduction_band_bottom_percent": {"Gd 4f": 98, "O 2p": 1, "the rest": 1}, "shares_of_the_highest_filled_state_percent": {"O 2p": 97, "Gd 4f": 1, "Sr 4d": 1, "the rest": 1}, "shares_of_the_lowest_empty_state_percent": {"Gd 4f": 99, "the rest": 1}, "other_spins_edge_below_the_valence_band_top_eV": 0.02, "other_spins_edge_above_the_conduction_band_bottom_eV": 1.23, "top_and_bottom_have_opposite_spins": true}, "structure": {"cell": {"a": 9.553, "c": 7.138}, "sites": [["Na", "2d", "1/3", "2/3", 0.0237], ["Sr", "6g", 0.022, 0.2593, 0.2397], ["Gd", "2d", "1/3", "2/3", 0.5239], ["P", "6g", 0.0308, 0.4058, 0.7413], ["O", "6g", 0.0463, 0.3032, 0.8962], ["O", "6g", 0.1058, 0.3799, 0.5608], ["O", "6g", 0.1309, 0.5889, 0.7797], ["O", "6g", 0.1494, 0.6481, 0.2828], ["F", "2c", 0, 0, 0.2893]], "relaxed_in": "r²SCAN", "starting_structure": "a calculated one from the Materials Project"}, "ground_state": {"method": "r²SCAN", "program": "our DFT code", "energy_above_hull_meV_per_atom": 0, "magnetic_order": "ferromagnetic", "kind_of_order_is_decided_in_this_method": false}, "notes_on_the_results": {"notes": ["The remaining notes are on the crystal's structure and ground state.", "The magnetic order is undecided, since the lowest states are too close to rank with confidence."]}, "run_times": {"this_property": ["Our DFT code, r²SCAN single point with density of states, 2 runs (42 atoms, 36 k-points, 392-point k-mesh for the density of states, spin-polarised): 2.5 to 2.8 min each on 16 vCPUs (AMD EPYC).", "Of these, the runs added for the analysis of the shells (methods run: r²SCAN) used 45 vCPU-minutes.", "Of these, the runs added for the analysis of the band edges (methods run: r²SCAN) used 39 vCPU-minutes.", "A calculation may also rest on runs that weren't added for it."]}}